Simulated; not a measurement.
{"formula": "MgMoO4", "space_group": "P2/c", "property": "refractive index and optical absorption", "method": {"name": "r²SCAN by independent particles, moved to HSE06's gap, without excitons, local fields, phonons or spin–orbit coupling", "program": "dft", "known_error": "In our tests on 54 crystals with direct gaps over 1.2 eV, it missed the refractive index measured below the gap by 3% on average, while Abbe numbers were about a quarter too high, and absorption near the edge was often only half the measured."}, "notes": ["The onsets share the error of HSE06's gap. In our tests on 25 oxides of early transition metals to which it gave 2 to 4 eV, HSE06 missed the measured gap, mostly an edge of absorption, by 0.4 eV on average, and was usually too wide.", "Coordinates of k are in the reciprocal axes of the conventional cell.", "The remaining notes are on the crystal's structure and ground state.", "A crystal with this formula and space group has been made, but this one began from another, predicted structure, and needn't have the same arrangement of atoms.", "The gap in r²SCAN is typically 20 to 30% too narrow, by our tests."], "caution": "The crystal's structure or ground state is in some doubt; see the notes after the results.", "values": {"refractive_index_at_long_wavelengths": 2.16, "electronic_permittivity": 4.67, "refractive_index_at_589_nm": 2.25, "refractive_index_at_589_nm_by_polarisation": {"nearly perpendicular to the ab plane": 2.22, "along b": 2.26, "at 7° from a": 2.27}, "birefringence_at_long_wavelengths": 0.058, "birefringence_at_589_nm": 0.051, "abbe_number": 18, "onset_of_direct_absorption_at_1_per_μm_eV": 3.95, "onset_above_band_gap_eV": 0.23, "onset_of_direct_absorption_at_10_per_μm_eV": 4.06, "direct_absorption_at_589_nm_per_μm": 0, "efficiency_of_an_ideal_solar_cell_0.5_μm_thick_by_direct_absorption_percent": 0.0}, "measured": ["Measured on MgMoO4 (C2/m): refractive index 1.82 (powder, at 589 nm, least principal value, grain immersion in white light).", "Measured on MgMoO4 (C2/m): refractive index 1.83 (powder, at 589 nm, middle principal value, grain immersion in white light).", "Measured on MgMoO4 (C2/m): refractive index 1.84 (powder, at 589 nm, greatest principal value, grain immersion in white light)."], "structure": {"cell": {"a": 5.361, "b": 5.38, "c": 5.659, "beta": 116.25}, "sites": [["Mg", "2e", 0, 0.1309, 0.25], ["Mo", "2f", 0.5, 0.6436, 0.25], ["O", "4g", 0.2179, 0.1406, 0.662], ["O", "4g", 0.3149, 0.3844, 0.3526]], "relaxed_in": "r²SCAN", "starting_structure": "a calculated one from the Alexandria database"}, "ground_state": {"method": "r²SCAN", "program": "dft", "energy_above_hull_meV_per_atom": 62, "magnetic_order": "none"}, "notes_on_the_results": {"notes": ["Every transition is moved up by 1.01 eV, which makes the least direct gap 3.94 eV, as in HSE06. The band gap in HSE06 is 3.72 eV, and without phonons nothing is absorbed between the two.", "The transition across r²SCAN's least direct gap, at the zone-boundary point k = (0, 0.5, 0), is weak: its Kane energy 2|p|²/m is 0.46 eV, as a mean over polarisations. That is summed over the 2 transitions within about 0.03 eV of the lowest. The first transition at that point whose mean Kane energy is 1 eV or more lies 2.36 eV higher.", "Some polarisation reaches 1 per μm at 3.94 eV, and at 4.13 eV all of them do, a spread of 0.19 eV. The first polarisation lies nearly perpendicular to the ab plane and the last along b, 90° apart.", "Up to 11 eV, the mean ε₂, smoothed by 0.1 eV, has peaks of 7.5 at 5.6 eV, 4.2 at 7.8 eV and 4.1 at 9.0 eV.", "The remaining notes are on the crystal's structure and ground state.", "The crystal lies 62 meV per atom above another structure of this formula, a measured one (COD 2300504) in space group C2/m."]}, "run_times": {"this_property": ["HSE06 single point with band energies (12 atoms, 72 k-points, bands at 7 k-points): 24 s on 16 vCPUs (AMD EPYC).", "r²SCAN single point with independent-particle optics, 2 runs (12 atoms, 120 k-points): 13 s (1 k-point for the optics, 29 empty bands) and 2.6 min (44 empty bands, k·p interpolation between the k-points) on 4 vCPUs (AMD EPYC).", "Together these used 18 vCPU-minutes."]}}